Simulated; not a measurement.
{"formula": "Sr3Ga2P4", "space_group": "C2/c", "property": "point defect", "of": {"defect": "Nd on Sr's site", "site": ["Sr", "4e", 0, 0.1003, 0.25]}, "method": {"name": "r²SCAN supercell at one k-point, searched from several starting structures in PBEsol, corrected for its size, and set against HSE06's band edges, with the 4f electrons of Nd held in the core, as many as Nd³⁺ has", "program": "VASP 6.6.1, with our DFT code for the band edges and the permittivity, our DFT code for the search for higher spins, and pydefect 0.10.1 for the correction", "known_error": "This sort of defect wasn't checked systematically, but donors' levels deeper than 0.1 eV were 0.4 eV from measured ones on average, and anion vacancies' 0.6 eV; any level at which the 4f shell of Nd gains or loses an electron is missing, and so is any charge that needs one; formation energies were 0.5 eV off for Schottky and Frenkel pairs, nearly all in halides, and a like calculation of neutral oxygen vacancies was 0.8 eV off."}, "notes": ["Charges from +1 to −1 were calculated, in a supercell of 54 atoms whose images lie 10.2 Å apart. There, at one mean-value k-point, away from Γ, VASP relaxed eleven defect structures with PBEsol, and then, with r²SCAN, the best at each charge that the defect held. A relaxation stops, often at its first step in the second functional, once it is predicted to gain under 4 meV more in the first or 8 meV in the second, and that gain is counted. One that runs out of steps may have up to 50 meV left. The size correction (after Kumagai and Oba) uses a static permittivity of 14.8 to 18.5 by axis. Of two sites it is on the one that is lowest at a charge of +1, by 0.42 eV in PBEsol. Its other charges were started only there, and on another site its levels may differ.", "The remaining notes are on the crystal's structure and ground state.", "The gap in r²SCAN is typically 20 to 30% too narrow, by our tests."], "caution": "Some of these results are doubtful; see the notes after them.", "structure": {"cell": {"a": 13.201, "b": 10.219, "c": 6.661, "beta": 90.41}, "sites": [["Sr", "4e", 0, 0.1003, 0.25], ["Sr", "8f", 0.1235, 0.3712, 0.5393], ["Ga", "8f", 0.2037, 0.1205, 0.9174], ["P", "8f", 0.1194, 0.3231, 0.0224], ["P", "8f", 0.1581, 0.0817, 0.5757]], "relaxed_in": "r²SCAN", "starting_structure": "a calculated one from the Materials Project"}, "values": {"host_band_gap_eV": 1.77, "stable_charges": [1, 0], "further_charges_may_be_stable": true, "transition_levels": [{"charges": "+1/0", "above_valence_band_eV": 1.49, "below_conduction_band_eV": 0.28}], "formation_energy_with_fermi_level_at_valence_band_top_eV": {"+1": -0.18, "0": 1.31, "-1": 3.21}, "formation_energy_with_fermi_level_in_mid_gap_eV": 0.71, "growth_for_these_energies": {"favours_the_defect": "most", "chemical_potentials_from_elements_at_0_K_eV": {"Nd": -2.62, "Sr": -1.77}, "in_equilibrium_with": ["solid NdP from the Materials Project", "solid SrGa₂P₂ (structure by analogy)"]}, "unpaired_electrons_outside_4f_shells": {"+1": 0, "0": 1}, "capture_of_a_carrier": {"charge_before": 0, "captures": "hole", "zero_phonon_line_eV": 1.49, "relaxation_energy_eV": 0.14, "mean_phonon_energy_meV": null, "huang_rhys_factor": null, "classical_barrier_to_nonradiative_capture_eV": null, "emission_peak_if_radiative_eV": 1.35, "emission_width_at_300_K_eV": 0.2}}, "ground_state": {"method": "r²SCAN", "program": "our DFT code", "energy_above_hull_meV_per_atom": 0, "magnetic_order": "none"}, "notes_on_the_results": {"notes": ["Aligned by the mean electrostatic potential, HSE06's valence-band top lies 0.24 eV below r²SCAN's, and its conduction-band bottom 0.11 eV above r²SCAN's, whose gap is 1.42 eV with the supercell's settings. Unless it is said below, a deep level stays put while those edges move, so its depth changes by that edge's shift.", "No negative state was found to be stable in the gap (though the crossing (0/−1) lies only 0.13 eV inside the conduction band).", "At a charge of +1, it has 6 P at 2.93 to 3.10 Å and 2 Ga at 3.50 Å, where Sr had 6 P at 3.01 to 3.16 Å and 2 Ga at 3.50 Å. At a charge of 0, with one unpaired electron and 44% of the atoms' spin on one Nd, it has 6 P at 2.93 to 3.07 Å and 2 Ga at 3.49 Å, where Sr had 6 P at 3.01 to 3.16 Å and 2 Ga at 3.50 Å.", "Where a closed shell's last filled and first empty orbitals lay close in energy and were at least partly localised, our DFT code relaxed it in r²SCAN both without spin and as a triplet. For the charge of −1, where they lay 0.17 eV apart, the triplet was then relaxed in VASP too, and there it lies 0.10 eV lower than the closed shell once the spread carriers have moved with the band edges (0.01 eV higher before), and so takes its place. So the spin at −1 is unsure in r²SCAN. No state with opposed spins and no net moment was sought.", "At a charge of 0 the defect can capture a hole from the valence-band top, which frees 1.49 eV. The atoms then move, by 1.6 amu^½ Å in mass-weighted distance, and give 0.14 eV to phonons, so the emission peaks at 1.35 eV. Of that relaxation, 0.08 eV is the correction for the cell's size, mostly for the ions' polarisation beyond it. The motion and its forces are only those within the cell. They relax too little within the cell for the phonons' energy to be told from noise, but by a classical estimate the band is 0.20 eV wide at half its height at 300 K. As it came, that energy is 27 meV, for a Huang–Rhys factor of 5.4, which is only for information. The two states' parabolas cross 3.2 eV up, which is the classical barrier to capture without light. Any error in HSE06's gap passes into these energies. This isn't the light of a transition within Nd's own d or f shells, which wasn't calculated. With so little relaxation the barrier can't be told from noise either. In our tests in GaN, this method's emission peaks were 0.15 to 0.9 eV too low.", "The 4f electrons of Nd are held in the core, so any band edge, level or trapping that they would bring is left out. At a charge of −1 the extra electrons spread widely from each of the search's usual starting structures that settled in PBEsol, whose conduction band lies too low. So four distorted starting structures were relaxed again at a k-point where that band lies 0.17 eV higher. None gave a settled structure with those electrons localised in the gap. The triplet at that charge comes from a separate test. A DX centre isn't ruled out.", "With the Fermi level less than 0.18 eV above the valence-band top its energy is below zero, so it would form until it had pushed the Fermi level back.", "At a charge of −1, where it isn't stable, the last carriers may be the band's own, which only so small a cell holds near the defect. Only the nearest neighbours are listed, so longer bonds may be left out.", "The remaining notes are on the crystal's structure and ground state.", "Learned potentials relaxed some other structures of this formula and put them higher, and DFT didn't calculate them, so one may still be lower."]}, "run_times": {"this_property": ["Our DFT code, r²SCAN single point (18 atoms, 24 k-points): 11 s on 4 vCPUs (AMD EPYC).", "Our DFT code, HSE06 single point with band energies (18 atoms, 36 k-points, bands at 4 k-points): 2.8 min on 32 vCPUs (AMD EPYC).", "Our DFT code, r²SCAN single point with band energies (18 atoms, 50 k-points, bands at 4 k-points): 15 s on 4 vCPUs (AMD EPYC).", "Our DFT code, r²SCAN DFPT Γ-point phonons, permittivity and Born charges with their ground state (18 atoms, 32 k-points, further k-points of its own for the field's response): 2.4 min on 16 vCPUs (AMD EPYC).", "pydefect, finite-size charge corrections, 15 runs: 2 to 3 s each on 4 vCPUs (AMD EPYC), summing to 38 s.", "Our DFT code, r²SCAN relaxation of a supercell's atoms, to compare its spins, 2 runs (54 atoms, 1 k-point, 3 steps): 48 s and 1.8 min (spin-polarised) on 4 vCPUs (Intel Xeon).", "Its runs, timed or not, include those on the perfect crystal, and any on an element, but not those behind its hull of competing phases."]}}